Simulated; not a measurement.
{"formula": "HgTe", "space_group": "F-43m", "property": "the elastic constants, and the bulk, shear and Young's moduli", "method": {"name": "small strains, starting from the crystal as relaxed in RPBE", "program": "our DFT code", "run_in": "RPBE", "as_run": ["Our DFT code strained the relaxed crystal, in RPBE."], "in_general": "The cell is strained slightly along each independent direction, its atoms are relaxed, and the elastic constants are read from the stresses, in the ground state's own method and magnetic order. The moduli are Hill's means for a dense polycrystal at 0 K. They say how a perfect crystal gives at first, and nothing of when it yields or breaks. Our DFT code, VASP or ABINIT gives the forces and stresses, and our own scripts fit the constants to them. Outside our DFT code they also relax the atoms, and they correct VASP's stress for its cutoff."}, "notes": ["Our DFT code strained the relaxed crystal, in RPBE."], "structure": {"cell": {"a": 6.756}, "sites": [["Hg", "4a", 0, 0, 0], ["Te", "4c", 0.25, 0.25, 0.25]], "relaxed_in": "RPBE", "starting_structure": "a measured one from the Crystallography Open Database"}, "values": {"bulk_modulus_in_GPa": 28, "shear_modulus_in_GPa": 12, "Young's_modulus_in_GPa": 33}, "notes_on_the_results": {"notes": ["Elastic constants in GPa (atoms relaxed under strains of about 2%): C₁₁ = 38.0, C₁₂ = 23.6, C₄₄ = 18.1.", "A polycrystal, by Hill's mean: bulk modulus 28.4 GPa, shear modulus 12.5 GPa, Young's modulus 32.7 GPa, Poisson's ratio 0.31."]}, "run_times": {"this_calculation": ["Our DFT code, RPBE relaxation in a fixed cell for the elastic constants, 2 runs (2 atoms, 17×17×17 k-mesh, 3 steps): 11 to 38 s each on 16 vCPUs."]}}